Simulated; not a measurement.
{"formula": "Cu2PuBr6", "space_group": "P2_1/c", "property": "band gap", "method": {"name": "HSE06, without phonons or spin–orbit coupling", "program": "dft", "known_error": "We have no test on such magnets, and in our tests on four magnetic dioxides of actinides HSE06 missed the measured gap by 0.3 eV on average."}, "notes": ["The least direct gap is taken within one spin.", "Spin–orbit coupling, which is left out, splits a partly filled f shell, and may change this gap markedly.", "Coordinates of k are in the reciprocal axes of the conventional cell.", "The remaining notes are on the crystal's structure and ground state.", "r²SCAN binds monovalent Cu in halides too weakly against divalent Cu and the metal, by 0.3 to 0.5 eV for each Cu atom in our tests against measurement. So it makes the real CuCl, CuBr and CuI unstable, and halides with less Cu too stable.", "A partly filled 5f shell has several states in r²SCAN, and a calculation can end in one that is up to 0.1 eV per atom above the lowest, with another gap and another ranking of the magnetic orders.", "r²SCAN puts the filled 5f levels of plutonium too high and the empty ones too low, so the real gap may be much wider than r²SCAN's, as it was by 1.5 to 2 eV in our tests of three dioxides.", "r²SCAN+rVV10 can choose the wrong magnetic order, or give one to a crystal that really has none."], "caution": "The crystal's structure or ground state is in some doubt; see the notes after the results.", "structure": {"cell": {"a": 6.407, "b": 6.672, "c": 13.341, "beta": 117.46}, "sites": [["Cu", "4e", 0.546, 0.1479, 0.1502], ["Pu", "2a", 0, 0, 0], ["Br", "4e", 0.0632, 0.6717, 0.3253], ["Br", "4e", 0.2587, 0.1686, 0.4978], ["Br", "4e", 0.4129, 0.6814, 0.6676]], "relaxed_in": "r²SCAN+rVV10", "starting_structure": "a calculated one from the Alexandria database"}, "values": {"band_gap_eV": 1.3, "gap_type": "indirect, but nearly direct", "valence_top_at": "zone-boundary point k = (0.5, 0, 0)", "conduction_bottom_at": "Γ", "least_direct_gap_eV": 1.31, "least_direct_gap_at": "zone-boundary point k = (0.5, 0, 0)", "band_gap_with_spin_orbit_eV": null}, "ground_state": {"method": "r²SCAN+rVV10", "program": "dft", "energy_above_hull_meV_per_atom": 23, "band_gap_eV": 0.3, "band_gap_with_spin_orbit_eV": 0.36, "magnetic_order": "ferromagnetic"}, "notes_on_the_results": {"notes": ["Both edges belong to the majority spin.", "HSE06 with spin–orbit coupling isn't set up here for magnets. The change that the coupling makes in r²SCAN+rVV10 would leave a gap of 1.36 eV, but what it does to this partly filled shell there needn't hold in HSE06.", "The remaining notes are on the crystal's structure and ground state.", "The crystal's relaxation moved far from the starting structure.", "The crystal's strongest bonds, judged by their lengths, formed chains before its relaxation, and now form a three-dimensional network.", "The ground state's moments on plutonium are the spins alone, without the orbital moments that spin–orbit coupling brings. The real moments on plutonium, and their order, may be quite different, or they may vanish."]}, "run_times": {"this_property": ["HSE06 single point with band energies (18 atoms, 18 k-points, bands at 7 k-points, spin-polarised): 19 min on 16 vCPUs (Intel Xeon).", "HSE06 single point with band energies (18 atoms, 18 k-points, bands at 7 k-points, spin-polarised): 31 min on 32 vCPUs (Intel Xeon).", "PBEsol+U single point, 2 runs (18 atoms, 8 k-points, spin-polarised): 28 to 72 s each on 4 vCPUs (Intel Xeon).", "PBEsol+U search for the lowest filling of the orbitals (18 atoms, 8 k-points, spin-polarised, light settings): 67 s on 4 vCPUs (AMD EPYC).", "Together these used 22 vCPU-hours."]}}